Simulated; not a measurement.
{"formula": "EuTaO4", "space_group": "P2/c", "property": "orbital make-up of the electronic states", "method": {"name": "r²SCAN, with Löwdin's projections of the states", "program": "our DFT code", "known_error": "In our tests on 61 crystals, our DFT code and VASP agreed within 0.05 eV on a centre and 1 point on a share nine times in ten, but another choice of orbitals often changes a share by 10 to 60% of itself, and typically moves a centre by 0.1 eV, or by 0.3 for an early metal's d and 0.7 for a metal's p."}, "notes": ["Our DFT code projects the states on free atoms' orbitals, made orthogonal by Löwdin's method, and our own script averages over energy, so counts and shares are approximate.", "A shell's centre is the mean energy of the middle 80% of its filled states, over all its element's atoms, and its marks are the means around their 10% and 90% points. Its count includes its share of the bonds, so a formally empty shell has one too.", "What a shell has below the lowest energy that is counted, as in the 2s bands of N, O and F, is left out, so its count can be short.", "Energies are from the valence-band top, and states are counted down to −12 eV. A shell may have gaps between its marks, so its centre is a mean and needn't be a level. Weight in a distant band can pull a mark far out, and the centre too.", "The shares of the highest filled and the lowest empty state are means over any states that are degenerate with them. Those within 0.3 eV can differ, since a flatter band nearby can outweigh that state.", "The rest of the states lies in shells that aren't named, such as most elements' outer s, or in no orbital, as between the atoms. Most metals' empty p shells aren't projected on, so their neighbours' counts and shares take in part of that weight.", "The d shell of Eu is wide enough to take in part of the neighbours' states, so its weight in the filled states can be too high.", "These states are calculated without spin–orbit coupling, which would split Eu 4f and Ta 5d.", "The remaining notes are on the crystal's structure and ground state.", "r²SCAN puts Eu's filled 4f levels too high, which narrows the gap of a compound of divalent Eu or closes it, and its volume can be 5% too small. It also binds trivalent Eu too weakly, by about 0.6 eV for each Eu atom beyond its usual error, in our test against measurement.", "Beside the open 4f shell of trivalent Ce, Eu or Yb, the gap in r²SCAN usually opens at the 4f levels, and was 4 to 8 times too narrow in our tests on five oxides.", "With spin–orbit coupling a gap in r²SCAN is usually too narrow, so it needn't be nearer the real one than the gap without.", "r²SCAN can choose the wrong magnetic order, or give one to a crystal that really has none."], "caution": "The crystal's structure or ground state is in some doubt; see the notes after the results.", "values": {"filled_shells": {"Eu 5d": {"electrons_per_atom": 1.1, "centre_eV": -3.01, "lower_mark_eV": -4.6, "upper_mark_eV": -1.1}, "Eu 4f": {"electrons_per_atom": 6.2, "centre_eV": -0.75, "lower_mark_eV": -1.7, "upper_mark_eV": -0.1}, "Ta 5d": {"electrons_per_atom": 2.3, "centre_eV": -3.62, "lower_mark_eV": -4.6, "upper_mark_eV": -1.7}, "O 2p": {"electrons_per_atom": 4.8, "centre_eV": -2.31, "lower_mark_eV": -4.4, "upper_mark_eV": -0.7}}, "shares_within_0.3_eV_of_the_valence_band_top_percent": {"Eu 4f": 74, "O 2p": 23, "Ta 5d": 1, "Eu 5d": 1, "the rest": 1}, "shares_within_0.3_eV_of_the_conduction_band_bottom_percent": {"Eu 4f": 87, "O 2p": 10, "Ta 5d": 1, "Eu 5d": 1, "the rest": 2}, "shares_of_the_highest_filled_state_percent": {"O 2p": 53, "Eu 4f": 44, "Eu 5d": 1, "the rest": 2}, "shares_of_the_lowest_empty_state_percent": {"Eu 4f": 90, "O 2p": 6, "Ta 5d": 2, "the rest": 2}}, "structure": {"cell": {"a": 5.193, "b": 5.51, "c": 5.362, "beta": 96.54}, "sites": [["Eu", "2e", 0, 0.2358, 0.25], ["Ta", "2f", 0.5, 0.6925, 0.25], ["O", "4g", 0.2563, 0.0855, 0.6035], ["O", "4g", 0.2722, 0.4391, 0.9913]], "relaxed_in": "r²SCAN", "starting_structure": "a calculated one from the Materials Project"}, "ground_state": {"method": "r²SCAN", "program": "our DFT code", "energy_above_hull_meV_per_atom": 0, "magnetic_order": "antiferromagnetic", "kind_of_order_is_decided_in_this_method": false}, "notes_on_the_results": {"notes": ["The remaining notes are on the crystal's structure and ground state.", "Its Eu has a moment of about 6 μB, which marks it as trivalent, or nearly so. The real trivalent ion has no moment in its ground state, since its orbital moment, which is left out here, cancels its spin. r²SCAN also puts its one empty majority-spin 4f level at or just above the Fermi level, which closes any real gap or makes it far too narrow.", "The magnetic order is undecided, since the lowest states are too close to rank with confidence.", "The gap depends on the order: in r²SCAN and on the same k-points, another state, with a net moment of 6.0 μB per formula unit, has a gap that is 0.19 eV narrower."]}, "run_times": {"this_property": ["Our DFT code, r²SCAN single point with density of states (12 atoms, 6×6×6 k-mesh, 1,210-point k-mesh for the density of states, spin-polarised): 2.2 min on 16 vCPUs (AMD EPYC)."]}}